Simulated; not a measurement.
{"series": "added H, on bare Rh(111)", "what_changes": "the coverage", "about": "These values are gathered from the members' own records, and the series may have further members that aren't given here. A pair of members is compared in the methods that have both. The methods disagree on it if two put it in opposite orders, each by more than any stated margin, and it's otherwise too close to tell if one is within that margin. Signs are counted likewise. A percentage is null where the mean size is within the margin. Agreement between methods doesn't show that they're right.", "quantities": [{"quantity": "the mean energy of 1/2 H₂(g) → H(surface), in eV", "methods_and_checks": ["r²SCAN+rVV10, on the lowest structures that a search on learned potentials and DFT's relaxations found. A mean or a change counts from the starting surface. RPBE and rev-vdW-DF2 are single points on the r²SCAN+rVV10 structures and lattice, and of those only rev-vdW-DF2 has dispersion. The cell keeps the untreated lattice, so a modified layer can be strained. Energies have no zero-point, thermal or spin–orbit terms, and none is a barrier. Against measurements, r²SCAN+rVV10 overbound atoms on metals by a mean 12% of their bonds (28% for halogens), where RPBE erred by 5%, and its shifts of levels were off by 38%. Both missed our marks."], "members": [{"member": "1.3 per nm², or 1/12 for each (1×1) cell of the unreconstructed face", "note": "The added atoms lie on the surface, and break none of its back bonds. Its own record lists a doubt.", "r²SCAN+rVV10": -0.64, "RPBE": -0.37, "rev-vdW-DF2": -0.53}, {"member": "4.0 per nm², or 1/4 for each (1×1) cell of the unreconstructed face", "note": "The added atoms lie on the surface, and break none of its back bonds. Its own record lists a doubt.", "r²SCAN+rVV10": -0.62, "RPBE": -0.37, "rev-vdW-DF2": -0.52}, {"member": "5.4 per nm², or 1/3 for each (1×1) cell of the unreconstructed face", "note": "The added atoms lie on the surface, and break none of its back bonds. Its own record lists a doubt.", "r²SCAN+rVV10": -0.62, "RPBE": -0.36, "rev-vdW-DF2": -0.52}, {"member": "8.0 per nm², or 1/2 for each (1×1) cell of the unreconstructed face", "note": "The added atoms lie on the surface, and break none of its back bonds. Its own record lists a doubt.", "r²SCAN+rVV10": -0.62, "RPBE": -0.35, "rev-vdW-DF2": -0.51}, {"member": "12.1 per nm², or 3/4 for each (1×1) cell of the unreconstructed face", "note": "The added atoms lie on the surface, and break none of its back bonds. Its own record lists a doubt.", "r²SCAN+rVV10": -0.61, "RPBE": -0.33, "rev-vdW-DF2": -0.49}, {"member": "16.1 per nm², or 1 for each (1×1) cell of the unreconstructed face", "note": "The added atoms lie on the surface, and break none of its back bonds. Its own record lists a doubt.", "r²SCAN+rVV10": -0.59, "RPBE": -0.31, "rev-vdW-DF2": -0.48}, {"member": "24.1 per nm², or 3/2 for each (1×1) cell of the unreconstructed face", "note": "Back bonds broken in the cell: 6. Added atoms that lie beneath a neighbour: 3. Its own record lists a doubt.", "r²SCAN+rVV10": -0.36, "RPBE": -0.11, "rev-vdW-DF2": -0.25}], "agreement": {"margin": 0.03, "all methods": {"on_each_member's_sign": {"agree": 7, "disagree": 0}, "on_each_pair's_order": {"agree": 7, "disagree": 0, "too_close_to_tell": 14}}, "RPBE against r²SCAN+rVV10": {"on_each_member's_sign": {"agree": 7, "disagree": 0}, "on_each_pair's_order": {"agree": 7, "disagree": 0, "too_close_to_tell": 14}, "mean_difference": 0.266, "mean_absolute_difference_as_percent_of_the_mean_size": 45.8, "mean_absolute_difference_in_changes_between_members_as_percent_of_their_mean_size": 17.6}, "rev-vdW-DF2 against r²SCAN+rVV10": {"on_each_member's_sign": {"agree": 7, "disagree": 0}, "on_each_pair's_order": {"agree": 7, "disagree": 0, "too_close_to_tell": 14}, "mean_difference": 0.109, "mean_absolute_difference_as_percent_of_the_mean_size": 18.7, "mean_absolute_difference_in_changes_between_members_as_percent_of_their_mean_size": 8.8}}}, {"quantity": "the change of the work function, in eV", "methods_and_checks": [{"for": ["1.3 per nm², or 1/12 for each (1×1) cell of the unreconstructed face", "4.0 per nm², or 1/4 for each (1×1) cell of the unreconstructed face", "5.4 per nm², or 1/3 for each (1×1) cell of the unreconstructed face", "8.0 per nm², or 1/2 for each (1×1) cell of the unreconstructed face", "12.1 per nm², or 3/4 for each (1×1) cell of the unreconstructed face", "16.1 per nm², or 1 for each (1×1) cell of the unreconstructed face"], "about": "r²SCAN+rVV10, on the lowest structures that a search on learned potentials and DFT's relaxations found. A mean or a change counts from the starting surface. RPBE and rev-vdW-DF2 are single points on the r²SCAN+rVV10 structures and lattice, and of those only rev-vdW-DF2 has dispersion. The cell keeps the untreated lattice, so a modified layer can be strained. Energies have no zero-point, thermal or spin–orbit terms, and none is a barrier. Against measurements, r²SCAN+rVV10 overbound atoms on metals by a mean 12% of their bonds (28% for halogens), where RPBE erred by 5%, and its shifts of levels were off by 38%. Both missed our marks."}, {"for": ["24.1 per nm², or 3/2 for each (1×1) cell of the unreconstructed face"], "about": "r²SCAN+rVV10, on the lowest structures that a search on learned potentials and DFT's relaxations found. A mean or a change counts from the starting surface. RPBE and rev-vdW-DF2 are single points on the r²SCAN+rVV10 structures and lattice, and of those only rev-vdW-DF2 has dispersion. The cell keeps the untreated lattice, so a modified layer can be strained. Energies have no zero-point, thermal or spin–orbit terms, and none is a barrier. Against measurements, r²SCAN+rVV10 overbound atoms on metals by a mean 12% of their bonds (28% for halogens), where RPBE erred by 5%, and its shifts of levels were off by 38%. Both missed our marks. A rebuilt layer's shift of levels depends on the structure that its search ended in, which all the methods share. In 76 such layers a second search moved it by a mean 22% (0.24 eV) in r²SCAN+rVV10, and by up to 2 eV, with a change of sign. It moved 78 plain overlayers' shifts by a mean 4%, and seven of those by 0.05 to 0.5 eV."}], "members": [{"member": "1.3 per nm², or 1/12 for each (1×1) cell of the unreconstructed face", "note": "Its own record lists a doubt.", "r²SCAN+rVV10": 0.03, "RPBE": 0.02, "rev-vdW-DF2": 0.02}, {"member": "4.0 per nm², or 1/4 for each (1×1) cell of the unreconstructed face", "note": "Its own record lists a doubt.", "r²SCAN+rVV10": 0.07, "RPBE": 0.06, "rev-vdW-DF2": 0.03}, {"member": "5.4 per nm², or 1/3 for each (1×1) cell of the unreconstructed face", "note": "Its own record lists a doubt.", "r²SCAN+rVV10": 0.1, "RPBE": 0.09, "rev-vdW-DF2": 0.05}, {"member": "8.0 per nm², or 1/2 for each (1×1) cell of the unreconstructed face", "note": "Its own record lists a doubt.", "r²SCAN+rVV10": 0.09, "RPBE": 0.07, "rev-vdW-DF2": 0.02}, {"member": "12.1 per nm², or 3/4 for each (1×1) cell of the unreconstructed face", "note": "Its own record lists a doubt.", "r²SCAN+rVV10": 0.08, "RPBE": 0.06, "rev-vdW-DF2": -0.02}, {"member": "16.1 per nm², or 1 for each (1×1) cell of the unreconstructed face", "note": "Its own record lists a doubt.", "r²SCAN+rVV10": 0.03, "RPBE": 0.01, "rev-vdW-DF2": -0.09}, {"member": "24.1 per nm², or 3/2 for each (1×1) cell of the unreconstructed face", "note": "Its own record lists a doubt.", "r²SCAN+rVV10": -0.21, "RPBE": -0.2, "rev-vdW-DF2": -0.34}], "agreement": {"margin": 0.03, "all methods": {"on_each_member's_sign": {"agree": 2, "disagree": 0, "too_close_to_tell": 5}, "on_each_pair's_order": {"agree": 10, "disagree": 1, "too_close_to_tell": 10}}, "RPBE against r²SCAN+rVV10": {"on_each_member's_sign": {"agree": 5, "disagree": 0, "too_close_to_tell": 2}, "on_each_pair's_order": {"agree": 14, "disagree": 0, "too_close_to_tell": 7}, "mean_difference": -0.0114, "mean_absolute_difference_as_percent_of_the_mean_size": 16.4, "mean_absolute_difference_in_changes_between_members_as_percent_of_their_mean_size": 10.9}, "rev-vdW-DF2 against r²SCAN+rVV10": {"on_each_member's_sign": {"agree": 2, "disagree": 0, "too_close_to_tell": 5}, "on_each_pair's_order": {"agree": 10, "disagree": 1, "too_close_to_tell": 10}, "mean_difference": -0.0743, "mean_absolute_difference_as_percent_of_the_mean_size": 85.2, "mean_absolute_difference_in_changes_between_members_as_percent_of_their_mean_size": 51.8}}}, {"quantity": "the energy to take off Rh(g), in eV", "methods_and_checks": ["r²SCAN+rVV10. Each value is one local removal from the lowest structure that a search found, with ligands from within 5 Å. What stays behind was only relaxed, so a value is an upper bound, and can jump by several eV between members with the atom that was within reach and how well its hole heals. All the methods share those structures, so their agreement doesn't make such a jump a trend in etching. None has been checked against a measurement. RPBE and rev-vdW-DF2 are single points on the r²SCAN+rVV10 structures and lattice, and of those only rev-vdW-DF2 has dispersion. The cell keeps the untreated lattice, so a modified layer can be strained. Energies have no zero-point, thermal or spin–orbit terms, and none is a barrier."], "members": [{"member": "1.3 per nm², or 1/12 for each (1×1) cell of the unreconstructed face", "note": "Bonds cut: 9 Rh–Rh and 1 Rh–H. Its own record lists a doubt.", "r²SCAN+rVV10": 7.17, "RPBE": 6.09, "rev-vdW-DF2": 7.4}, {"member": "4.0 per nm², or 1/4 for each (1×1) cell of the unreconstructed face", "note": "Bonds cut: 9 Rh–Rh and 2 Rh–H. Its own record lists a doubt.", "r²SCAN+rVV10": 7.11, "RPBE": 6.04, "rev-vdW-DF2": 7.35}, {"member": "5.4 per nm², or 1/3 for each (1×1) cell of the unreconstructed face", "note": "Bonds cut: 9 Rh–Rh and 1 Rh–H. Its own record lists a doubt.", "r²SCAN+rVV10": 7.14, "RPBE": 6.06, "rev-vdW-DF2": 7.38}, {"member": "8.0 per nm², or 1/2 for each (1×1) cell of the unreconstructed face", "note": "Bonds cut: 9 Rh–Rh and 1 Rh–H. Its own record lists a doubt.", "r²SCAN+rVV10": 7.08, "RPBE": 6.01, "rev-vdW-DF2": 7.32}, {"member": "12.1 per nm², or 3/4 for each (1×1) cell of the unreconstructed face", "note": "Bonds cut: 9 Rh–Rh and 2 Rh–H. Its own record lists a doubt.", "r²SCAN+rVV10": 7.05, "RPBE": 5.96, "rev-vdW-DF2": 7.27}, {"member": "16.1 per nm², or 1 for each (1×1) cell of the unreconstructed face", "note": "Bonds cut: 9 Rh–Rh and 3 Rh–H. Its own record lists a doubt.", "r²SCAN+rVV10": 7.0, "RPBE": 5.9, "rev-vdW-DF2": 7.21}], "agreement": {"margin": 0.03, "all methods": {"on_each_member's_sign": {"agree": 6, "disagree": 0}, "on_each_pair's_order": {"agree": 11, "disagree": 0, "too_close_to_tell": 4}}, "RPBE against r²SCAN+rVV10": {"on_each_member's_sign": {"agree": 6, "disagree": 0}, "on_each_pair's_order": {"agree": 11, "disagree": 0, "too_close_to_tell": 4}, "mean_difference": -1.08, "mean_absolute_difference_as_percent_of_the_mean_size": 15.3, "mean_absolute_difference_in_changes_between_members_as_percent_of_their_mean_size": 18.3}, "rev-vdW-DF2 against r²SCAN+rVV10": {"on_each_member's_sign": {"agree": 6, "disagree": 0}, "on_each_pair's_order": {"agree": 11, "disagree": 0, "too_close_to_tell": 4}, "mean_difference": 0.23, "mean_absolute_difference_as_percent_of_the_mean_size": 3.2, "mean_absolute_difference_in_changes_between_members_as_percent_of_their_mean_size": 19.1}}}]}